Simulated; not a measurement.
{"formula": "Ba2SrS3", "space_group": "Immm", "property": "orbital make-up of the electronic states", "method": {"name": "r²SCAN+rVV10, with Löwdin's projections of the states", "program": "our DFT code", "known_error": "In our tests on 61 crystals, our DFT code and VASP agreed within 0.05 eV on a centre and 1 point on a share nine times in ten, but another choice of orbitals often changes a share by 10 to 60% of itself, and typically moves a centre by 0.1 eV, or by 0.3 for an early metal's d and 0.7 for a metal's p."}, "notes": ["Our DFT code projects the states on free atoms' orbitals, made orthogonal by Löwdin's method, and our own script averages over energy, so counts and shares are approximate.", "A shell's centre is the mean energy of the middle 80% of its filled states, over all its element's atoms, and its marks are the means around their 10% and 90% points. Its count includes its share of the bonds, so a formally empty shell has one too.", "Energies are from the valence-band top, and states are counted down to −17 eV. A shell may have gaps between its marks, so its centre is a mean and needn't be a level. Weight in a distant band can pull a mark far out, and the centre too.", "The shares of the highest filled and the lowest empty state are means over any states that are degenerate with them. Those within 0.3 eV can differ, since a flatter band nearby can outweigh that state.", "The rest of the states lies in shells that aren't named, such as most elements' outer s, or in no orbital, as between the atoms. Most metals' empty p shells aren't projected on, so their neighbours' counts and shares take in part of that weight.", "The empty d shells of Ba and Sr are projected on for the shares, and not for the counts.", "The d shells of Ba and Sr are wide enough to take in part of the neighbours' states, so their weight in the filled states can be too high.", "These states are calculated without spin–orbit coupling, which would split Ba 5p.", "The remaining notes are on the crystal's structure and ground state.", "The gap in r²SCAN+rVV10 is typically 20 to 30% too narrow, by our tests."], "caution": "The crystal's structure or ground state is in some doubt; see the notes after the results.", "structure": {"cell": {"a": 4.422, "b": 6.285, "c": 13.319}, "sites": [["Ba", "4i", 0, 0, 0.3328], ["Sr", "2a", 0, 0, 0], ["S", "2d", 0.5, 0, 0.5], ["S", "4j", 0.5, 0, 0.1579]], "relaxed_in": "r²SCAN+rVV10", "starting_structure": "a calculated one from the Alexandria database"}, "values": {"filled_shells": {"Ba 5p": {"electrons_per_atom": 6.0, "centre_eV": -11.48, "lower_mark_eV": -12.2, "upper_mark_eV": -10.1}, "S 3p": {"electrons_per_atom": 5.5, "centre_eV": -0.85, "lower_mark_eV": -1.6, "upper_mark_eV": -0.3}}, "shares_within_0.3_eV_of_the_valence_band_top_percent": {"S 3p": 90, "Ba 5d": 4, "Sr 4d": 2, "the rest": 4}, "shares_within_0.3_eV_of_the_conduction_band_bottom_percent": {"Ba 5d": 72, "Sr 4d": 24, "S 3p": 2, "the rest": 3}, "shares_of_the_highest_filled_state_percent": {"S 3p": 97, "the rest": 3}, "shares_of_the_lowest_empty_state_percent": {"Ba 5d": 74, "Sr 4d": 23, "the rest": 2}}, "ground_state": {"method": "r²SCAN+rVV10", "program": "our DFT code", "energy_above_hull_meV_per_atom": 17, "magnetic_order": "none"}, "notes_on_the_results": {"notes": ["The highest energy at which Ba 5p holds most of the states is −11.24 eV, and the next band begins 0.35 eV above that.", "The remaining notes are on the crystal's structure and ground state.", "Another structure of this formula, one from OQMD in space group P-3m1, lies 5 meV per atom below the crystal."]}, "run_times": {"this_property": ["Our DFT code, r²SCAN+rVV10 single point with density of states, 2 runs (6 atoms, 6×6×6 k-mesh, 13×13×13 k-mesh for the density of states): 20 to 23 s each on 16 vCPUs (AMD EPYC).", "Of these, the runs added for the analysis of the shells (methods run: r²SCAN+rVV10) used 5.3 vCPU-minutes.", "Of these, the runs added for the analysis of the band edges (methods run: r²SCAN+rVV10) used 6.1 vCPU-minutes.", "A calculation may also rest on runs that weren't added for it."]}}